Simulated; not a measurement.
{"formula": "C22H22CoN8O6S2", "space_group": "P-1", "property": "refractive index and optical absorption", "method": {"name": "r²SCAN+rVV10 by independent particles, moved to HSE06's gap, without excitons, local fields, phonons or spin–orbit coupling", "program": "dft", "known_error": "We have no test on magnets, and in our tests on 54 other crystals with direct gaps over 1.2 eV, it missed the refractive index measured below the gap by 3% on average."}, "notes": ["The onsets share the error of HSE06's gap. In our tests on 44 magnetic insulators of 3d metals, HSE06 missed the measured gap, mostly an edge of absorption, by 0.7 eV on average, and was usually too wide.", "Coordinates of k are in the reciprocal axes of the conventional cell.", "The remaining notes are on the crystal's structure and ground state.", "Without a U, the gap in r²SCAN+rVV10 of a compound with moments on an open d shell can be several times too narrow.", "r²SCAN+rVV10 can choose the wrong magnetic order, or give one to a crystal that really has none."], "caution": "Some of these results are doubtful; see the notes after them.", "values": {"refractive_index_at_long_wavelengths": 1.68, "electronic_permittivity": 2.84, "refractive_index_at_589_nm": 1.71, "refractive_index_at_589_nm_by_polarisation": {"at 46° from b": 1.65, "at 33° from a": 1.71, "at 13° from c": 1.77}, "birefringence_at_long_wavelengths": 0.107, "birefringence_at_589_nm": 0.121, "abbe_number": 35, "onset_of_direct_absorption_at_1_per_μm_eV": 4.81, "onset_above_band_gap_eV": 1.23, "onset_of_direct_absorption_at_10_per_μm_eV": 5.12, "direct_absorption_at_589_nm_per_μm": 0, "efficiency_of_an_ideal_solar_cell_0.5_μm_thick_by_direct_absorption_percent": 0.1}, "structure": {"cell": {"a": 7.833, "b": 9.587, "c": 9.88, "alpha": 59.88, "beta": 85.89, "gamma": 75.34}, "sites": [["Co", "1a", 0, 0, 0], ["C", "2i", 0.16, 0.174, 0.6856], ["C", "2i", 0.1366, 0.9377, 0.7236], ["C", "2i", 0.1793, 0.2522, 0.008], ["C", "2i", 0.1877, 0.0209, 0.5742], ["C", "2i", 0.2458, 0.609, 0.6227], ["C", "2i", 0.2577, 0.5947, 0.4909], ["C", "2i", 0.3297, 0.9994, 0.1583], ["C", "2i", 0.4116, 0.1007, 0.1746], ["C", "2i", 0.397, 0.5554, 0.7216], ["C", "2i", 0.4224, 0.5282, 0.4498], ["C", "2i", 0.4419, 0.5141, 0.3124], ["O", "2i", 0.1426, 0.4684, 0.2694], ["O", "2i", 0.171, 0.7528, 0.1407], ["O", "2i", 0.3253, 0.5669, 0.0463], ["N", "2i", 0.1189, 0.0347, 0.7917], ["N", "2i", 0.1842, 0.0953, 0.0538], ["N", "2i", 0.2026, 0.1704, 0.5527], ["N", "2i", 0.3144, 0.2599, 0.0785], ["H", "2i", 0.0825, 0.361, 0.9251], ["H", "2i", 0.1577, 0.2788, 0.7001], ["H", "2i", 0.1126, 0.8154, 0.7875], ["H", "2i", 0.1183, 0.6595, 0.6523], ["H", "2i", 0.1404, 0.6358, 0.4163], ["H", "2i", 0.2161, 0.2713, 0.448], ["H", "2i", 0.2135, 0.989, 0.4832], ["H", "2i", 0.3356, 0.3669, 0.0656], ["H", "2i", 0.3653, 0.8658, 0.2125], ["H", "2i", 0.3873, 0.5677, 0.8251], ["H", "2i", 0.4712, 0.9244, 0.7579], ["S", "2i", 0.2565, 0.5812, 0.1811]], "relaxed_in": "r²SCAN+rVV10", "starting_structure": "a measured one from the Crystallography Open Database"}, "ground_state": {"method": "r²SCAN+rVV10", "program": "dft", "energy_above_hull_meV_per_atom": 222, "magnetic_order": "ferromagnetic", "kind_of_order_is_decided_in_this_method": false}, "notes_on_the_results": {"notes": ["Every transition is moved up by 1.86 eV, which makes the least direct gap 3.60 eV, as in HSE06. The band gap in HSE06 is 3.58 eV, and without phonons nothing is absorbed between the two.", "The transition across r²SCAN+rVV10's least direct gap, at the zone-boundary point k = (0.5, 0.5, 0), is forbidden or nearly so: its Kane energy 2|p|²/m is under 0.01 eV. The first transition at that point whose mean Kane energy is 1 eV or more lies 1.76 eV higher.", "Direct absorption that is under 1 per μm, but can still matter in a thick piece, begins at the least direct gap of 3.60 eV.", "Some polarisation reaches 1 per μm at 4.79 eV, and at 4.99 eV all of them do, a spread of 0.20 eV. The first polarisation lies at 48° from a and the last at 25° from b, 67° apart. In between, the strongest absorption falls back to 0.47 per μm, at 4.88 eV.", "Up to 11 eV, the mean ε₂, smoothed, has peaks of 1.6 at 5.3 eV, 3.4 at 6.1 eV, 2.7 at 7.1 eV and 3.6 at 8.1 eV.", "The shift exceeds the gap that it corrects, so the strength of the absorption near the edge is uncertain. Where that absorption is strong, the index is uncertain too, even at long wavelengths. In a magnet one shift for all transitions is crude, and those within an ion's own shell, which colour many such crystals, are missing. Local fields would lower the index and the absorption most for light polarised perpendicular to its chains.", "The remaining notes are on the crystal's structure and ground state.", "The magnetic order is undecided, since the lowest states are too close to rank with confidence. The spins lie 7.8 Å or more apart and hardly couple, so they would be paramagnetic at all but the lowest temperatures."]}, "run_times": {"this_property": ["HSE06 single point with band energies (61 atoms, 18 k-points, bands at 6 k-points, spin-polarised): 1.8 min on 32 vCPUs (AMD EPYC).", "r²SCAN+rVV10 single point with independent-particle optics, 2 runs (61 atoms, 80 k-points, spin-polarised): 4.4 min (1 k-point for the optics, 85 empty bands) and 59 min (154 empty bands) on 16 vCPUs (AMD EPYC).", "Together these used 18 vCPU-hours."]}}